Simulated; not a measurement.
{"formula": "C7H6N2", "space_group": "P2_1", "property": "spin–orbit splittings at the band edges", "method": {"name": "r²SCAN with spin–orbit coupling", "program": "dft", "known_error": "In our tests on 11 semiconductors with no atom heavier than tellurium, r²SCAN's split-off energies were typically 5% under the measured ones (in Carrier and Wei, arXiv:cond-mat/0403409), while its gaps are usually too narrow, and its spin splittings have had only one test against measurement (Sakano et al., arXiv:1205.3005)."}, "notes": ["The bands, and so the gap, were made self-consistent with spin–orbit coupling, with no atom moved.", "Coordinates of k are in the reciprocal axes of the conventional cell.", "The remaining notes are on the crystal's structure and ground state.", "In a crystal of molecules, the gap in r²SCAN+rVV10 was typically 35 to 45% narrower than by G₀W₀ in our tests."], "values": {"r²SCAN_gap_without_the_coupling_eV": 3.49, "r²SCAN_gap_with_the_coupling_eV": 3.49, "valence_top_at": "near k = (0, 0.33, 0.5)", "conduction_bottom_at": "zone-boundary point k = (0.5, 0, −0.5)", "valence_spin_splitting_meV": 0, "conduction_spin_splitting_meV": 0, "conduction_spin_splitting_coefficient_α_eV_Å": "under 0.05"}, "structure": {"cell": {"a": 7.303, "b": 5.675, "c": 7.521, "beta": 118.13}, "sites": [["C", "2a", 0.0145, 0, 0.2632], ["C", "2a", 0.0512, 0.781, 0.1966], ["C", "2a", 0.1289, 0.0737, 0.4605], ["C", "2a", 0.2047, 0.6305, 0.3266], ["C", "2a", 0.279, 0.9175, 0.5934], ["C", "2a", 0.32, 0.6981, 0.5295], ["C", "2a", 0.4729, 0.5929, 0.7093], ["H", "2a", 0.0458, 0.23, 0.9589], ["H", "2a", 0.1088, 0.6121, 0.8433], ["H", "2a", 0.1004, 0.2412, 0.5116], ["H", "2a", 0.2329, 0.4626, 0.2751], ["H", "2a", 0.4131, 0.0579, 0.8964], ["H", "2a", 0.451, 0.9241, 0.2696], ["N", "2a", 0.4025, 0.9286, 0.7961], ["N", "2a", 0.4809, 0.2317, 0.1335]], "relaxed_in": "r²SCAN+rVV10", "starting_structure": "a measured one from the Crystallography Open Database"}, "ground_state": {"method": "r²SCAN+rVV10", "program": "dft", "energy_above_hull_meV_per_atom": 216, "magnetic_order": "none"}, "notes_on_the_results": {"notes": ["Without the coupling, neither edge is a threefold level that lies clear of the other bands, so no split-off energy is given.", "Spins at the valence edge: the band's two branches lie within 1 meV of each other. The edge lies 0.185 Å⁻¹ from the zone-boundary point k = (0, 0.5, 0.5), where time reversal makes them meet, and 28 meV higher than the band there. That is more than the splitting, so the edge has been moved by something else, and no linear coefficient describes it.", "Spins at the conduction edge: the band's two branches lie within 1 meV of each other. Near the zone-boundary point k = (0.5, 0, −0.5) they have no splitting that is linear in k, or one with a coefficient under 0.05 eV Å."]}, "run_times": {"this_property": ["r²SCAN single point (30 atoms, 36 k-points): 11 s on 4 vCPUs (Intel Xeon).", "r²SCAN single point (30 atoms, 150 k-points): 6 s on 16 vCPUs (AMD EPYC).", "r²SCAN single point with band energies, 3 runs (30 atoms, 36 k-points): from 7 s (bands at 15 k-points) to 10 s (bands at 89 k-points) on 16 vCPUs (AMD EPYC), summing to 26 s.", "r²SCAN+SOC single point with band energies (30 atoms, 36 k-points, with a search for the band edges over many further k-points): 40 s on 16 vCPUs (AMD EPYC).", "Together these used 20 vCPU-minutes."]}}